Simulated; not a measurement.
{"formula": "BaSrCu2", "space_group": "P6_3mc", "property": "relaxed structure and formation energy", "method": {"name": "r²SCAN+rVV10", "program": "dft", "known_error": "On layered crystals in our tests, it missed measured formation enthalpies by 0.08 eV per atom and volumes by 1.9% on average. Its competing phases and elements may have used any of our builds. Put on one zero, their energies agreed within 0.13 meV per atom in nine of ten, but about one magnetic run in fifty ended in another state."}, "notes": ["A learned potential took the relaxation's first steps, and DFT finished it. No distortion of lower symmetry was looked for, except any that an order of spins or orbitals brings, so the crystal may be unstable against one.", "The hull is built from a list of measured and predicted phases of these elements, in the same method. Most of those were relaxed by a learned potential and then loosely by DFT, which in a few left the potential's cell as it was.", "In our tests the cohesive energies of 22 transition metals missed by 0.4 eV per atom on average, and a compound carries its elements' errors in proportion.", "The states at the Fermi level are averaged over about 0.1 eV.", "A label such as Cu1 counts that element's sites, in the structure's order.", "The formation energy is relative to bcc Ba, fcc Sr (ferromagnetic in r²SCAN+rVV10, unlike the real metal; the moments lower that metal by about 8 meV per Sr atom) and fcc Cu.", "Our list of phases has no other structure of this formula, so none was compared."], "structure": {"cell": {"a": 4.334, "c": 16.016}, "sites": [["Ba", "2b", "1/3", "2/3", 0], ["Sr", "2b", "1/3", "2/3", 0.2547], ["Cu", "2a", 0, 0, 0.1328], ["Cu", "2b", "1/3", "2/3", 0.6329]], "relaxed_in": "r²SCAN+rVV10", "before_relaxation": {"source": "a calculated one from the Open Quantum Materials Database", "space_group": "P6_3mc", "cell": {"a": 4.362, "c": 15.603}, "sites": [["Ba", "2b", "1/3", "2/3", 0], ["Sr", "2b", "1/3", "2/3", 0.2617], ["Cu", "2a", 0, 0, 0.1363], ["Cu", "2b", "1/3", "2/3", 0.6363]]}}, "values": {"formation_energy_eV_per_atom": -0.031, "energy_above_hull_meV_per_atom": 5, "cohesive_energy_eV_per_atom": 3.14, "band_gap_eV": 0.0, "states_at_fermi_level_per_eV_per_atom": 0.46, "unenhanced_sommerfeld_coefficient_mJ_per_K2_per_mol_of_atoms": 1.08, "density_g_per_cm3": 4.49, "volume_Å3_per_atom": 32.57, "magnetic_order": "none", "dimensions_of_bonding": 2, "is_polar": true, "nearest_neighbours_Å": {"Cu–Cu": 2.5, "Sr–Cu": 3.17, "Ba–Cu": 3.28}, "neighbours": {"Ba": "6 Cu (3 at 3.28 and 3 at 3.29 Å)", "Sr": "6 Cu at 3.17 Å", "Cu1": "3 Cu at 2.50 Å, 3 Sr at 3.17 Å and 3 Ba at 3.28 Å", "Cu2": "3 Cu at 2.50 Å, 3 Sr at 3.17 Å and 3 Ba at 3.29 Å"}, "lowest_mixture_of_other_formulas": [{"formula": "SrCu5", "space_group": "P6/mmm", "share_of_atoms": 0.433, "formation_energy_eV_per_atom": -0.036, "structure_is_from": "the Materials Project"}, {"formula": "Ba13Sr2", "space_group": "P-1", "share_of_atoms": 0.288, "formation_energy_eV_per_atom": -0.021, "structure_is_from": "Alexandria"}, {"formula": "SrCu", "space_group": "P6_3/mmc", "share_of_atoms": 0.279, "formation_energy_eV_per_atom": -0.051, "structure_is_from": "the Materials Project"}], "energy_above_that_mixture_meV_per_atom": 5}, "notes_on_the_results": {"notes": ["The strongest bonds, judged by their lengths, form layers, and the shortest contact between those is Ba–Sr at 4.66 Å.", "The relaxed crystal is itself among the listed phases, one from OQMD.", "No lower state came from starting with parallel spins. The relaxation ended with a net 0.13 μB in its cell of 8 atoms, which counts as only a trace, so the final run had no spin."]}, "run_times": {"relaxation_and_ground_state": ["The learned potential PET-MAD, first guess at the structure, which DFT may not use (8 atoms): 13 s on 4 vCPUs (AMD EPYC).", "r²SCAN+rVV10 single point, 4 runs (8 atoms): from 9 s (192 k-points, light settings) to 44 s (54 k-points, spin-polarised) on 4 vCPUs (AMD EPYC), summing to 1.9 min.", "r²SCAN+rVV10 relaxation, 2 runs (8 atoms): 16 s (576 k-points, 4 steps) and 44 s (243 k-points, spin-polarised, 6 steps) on 16 vCPUs (AMD EPYC).", "r²SCAN+rVV10 single point with band energies (8 atoms, 243 k-points, bands at 90 k-points): 14 s on 16 vCPUs (AMD EPYC).", "Together these used 28 vCPU-minutes."]}}